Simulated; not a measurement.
{"formula": "Ba4Bi3F17", "space_group": "P1", "property": "surface energy and band edges", "of": {"face": "(1 0 0)", "terminations": ["F, with Ba at 0.24 Å and BaF3 at 0.63 Å beneath it as cut", "F, with Bi at 0.26 Å, F at 0.36 Å and 2 F at 0.79 Å beneath it as cut"]}, "method": {"name": "r²SCAN on a slab", "program": "dft"}, "notes": ["The cut parts a slightly buckled plane of atoms, and a face that ends in the whole plane can have very different values.", "The cut breaks 12.8 Ba–F (2.64 to 3.15 Å) and 9.3 Bi–F (2.28 to 2.49 Å) bonds per nm², for the two new faces together.", "The slab's two sides differ, so its energy and stress are their means, and any pair of numbers is in the order of the terminations.", "The slab is bare and stoichiometric. A learned potential (PET-OMat) chose its cut.", "The values leave out spin–orbit coupling.", "The remaining notes are on the crystal's structure and ground state.", "Without spin–orbit coupling, the gap in r²SCAN of a compound of Pb, Bi or Po can be far wider than the real one, as it is in PbTe and Bi₂Te₃.", "With spin–orbit coupling a gap in r²SCAN is usually too narrow, so it needn't be nearer the real one than the gap without."], "caution": "Some of these results are doubtful; see the notes after them.", "structure": {"cell": {"a": 9.43, "b": 9.477, "c": 9.53, "alpha": 72.69, "beta": 72.76, "gamma": 72.93}, "sites": [["Ba", "1a", 0, 0, 0], ["Ba", "1a", 0.0394, 0.6259, 0.791], ["Ba", "1a", 0.1968, 0.9508, 0.3683], ["Ba", "1a", 0.2467, 0.5773, 0.1722], ["Ba", "1a", 0.3677, 0.2018, 0.9396], ["Ba", "1a", 0.4191, 0.8372, 0.7455], ["Ba", "1a", 0.5709, 0.1577, 0.3276], ["Ba", "1a", 0.6165, 0.7824, 0.1115], ["Bi", "1a", 0.1219, 0.2722, 0.5979], ["Bi", "1a", 0.4618, 0.5055, 0.5209], ["Bi", "1a", 0.6911, 0.425, 0.8978], ["Bi", "1a", 0.7808, 0.0663, 0.671], ["Bi", "1a", 0.8422, 0.7349, 0.4421], ["Bi", "1a", 0.9254, 0.3511, 0.2187], ["F", "1a", 0.0396, 0.0467, 0.6725], ["F", "1a", 0.0479, 0.8139, 0.2694], ["F", "1a", 0.0506, 0.5437, 0.5105], ["F", "1a", 0.0977, 0.1521, 0.1317], ["F", "1a", 0.1226, 0.2832, 0.3431], ["F", "1a", 0.1315, 0.4352, 0.0371], ["F", "1a", 0.171, 0.7472, 0.9208], ["F", "1a", 0.2314, 0.1038, 0.7955], ["F", "1a", 0.2624, 0.4039, 0.7012], ["F", "1a", 0.288, 0.7154, 0.6022], ["F", "1a", 0.3127, 0.8894, 0.0546], ["F", "1a", 0.3294, 0.0623, 0.5109], ["F", "1a", 0.3506, 0.3845, 0.413], ["F", "1a", 0.3827, 0.6791, 0.3189], ["F", "1a", 0.4477, 0.0321, 0.1936], ["F", "1a", 0.4831, 0.346, 0.0776], ["F", "1a", 0.5055, 0.4837, 0.7663], ["F", "1a", 0.5211, 0.6265, 0.9786], ["F", "1a", 0.5655, 0.2349, 0.6089], ["F", "1a", 0.573, 0.9713, 0.8394], ["F", "1a", 0.6019, 0.6942, 0.4552], ["F", "1a", 0.6511, 0.4371, 0.3142], ["F", "1a", 0.6645, 0.9348, 0.5453], ["F", "1a", 0.7065, 0.174, 0.8752], ["F", "1a", 0.7568, 0.6334, 0.7144], ["F", "1a", 0.7626, 0.9102, 0.233], ["F", "1a", 0.7983, 0.244, 0.1051], ["F", "1a", 0.8152, 0.535, 0.0157], ["F", "1a", 0.8529, 0.8692, 0.8865], ["F", "1a", 0.8638, 0.3084, 0.5902], ["F", "1a", 0.8667, 0.1338, 0.3947], ["F", "1a", 0.914, 0.5937, 0.2555], ["F", "1a", 0.9549, 0.8435, 0.5646], ["F", "1a", 0.9722, 0.3331, 0.8182]], "relaxed_in": "r²SCAN", "starting_structure": "a calculated one from the Materials Project", "slab": {"atoms": 144, "thickness_A": 26.3, "surface_cell": {"a": 9.48, "b": 9.53, "gamma": 72.7}}}, "values": {"mean_surface_energy_J_per_m2": null, "ionisation_energy_eV": null, "electron_affinity_eV": null}, "ground_state": {"method": "r²SCAN", "program": "dft", "energy_above_hull_meV_per_atom": 0, "magnetic_order": "none"}, "notes_on_the_results": {"notes": ["As cut, the slab has an electric field inside, from a polar cut or from charge that passes between its sides, and it wasn't relaxed. Another termination of this face needn't have one. Such a field tilts a slab's levels, and makes its energy depend on its thickness. So its figures are unreliable, and none is given as a value.", "The remaining notes are on the crystal's structure and ground state.", "The ground state's band edges weren't searched for again with spin–orbit coupling, so its gap with that may be too wide."], "on_the_method": {"known_error": "None applies, since it gives no value."}}, "run_times": {"this_property": ["The learned potential PET-OMat, first guess at the structure, which DFT may not use (48 atoms): 12 s on 4 vCPUs (AMD EPYC).", "The learned potential PET-OMat, screening and relaxations of candidate slabs, 8 runs: from 11 s (at most 128 atoms) to 7.2 min (at most 200 atoms, 6 faces) on 16 vCPUs, summing to 25 min.", "r²SCAN single point, 22 runs: from 16 s (48 atoms, 3×3×3 k-mesh) to 20 min (144 atoms, 36 k-points, cell with vacuum) on 16 vCPUs, summing to 93 min.", "r²SCAN single point, 2 runs (240 atoms, 16 k-points, cell with vacuum): 15 to 22 min each on 32 vCPUs (Intel Xeon).", "r²SCAN single point with band energies, 2 runs (48 atoms, bands at 1 k-point): 15 s (8 k-points) and 24 s (12 k-points) on 16 vCPUs (Intel Xeon).", "HSE06 single point with band energies (48 atoms, 8 k-points, bands at 1 k-point): 40 s on 32 vCPUs (Intel Xeon).", "Together these used 51 vCPU-hours.", "These runs were for 10 cuts of its faces together."]}}